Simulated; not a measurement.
{"formula": "K2TlNpO6", "space_group": "Fm-3m", "property": "effective masses", "method": {"name": "r²SCAN without spin–orbit coupling or phonons, as the bare bands' conductivity masses, averaged over each edge's carriers at 300 K", "program": "The DFT code and BoltzTraP2 26.3.1"}, "notes": ["The distance to the next band is the least at one k-point, among the states within 0.1 eV of the edge.", "Values are capped at 50 mₑ. A heavier mass is only rough, and the interpolation's noise can make it far too light.", "In reality an actinide's 5f bands are much changed by spin–orbit coupling and by correlation, which are left out, so the figures for any edge that is made of them are only a rough guide.", "The remaining notes are on the crystal's structure and ground state.", "The ground state's two gaps alone don't show whether spin–orbit coupling has inverted the bands.", "Where empty 5f levels set the gap, that in r²SCAN can be far narrower than a hybrid functional's, and we haven't tested it against measurement.", "With spin–orbit coupling a gap in r²SCAN is usually too narrow, unless the bands are inverted, so it needn't be nearer the real one than the gap without."], "caution": "Some of these results are doubtful; see the notes after them.", "structure": {"cell": {"a": 8.497}, "sites": [["K", "8c", 0.25, 0.25, 0.25], ["Tl", "4a", 0, 0, 0], ["Np", "4b", 0.5, 0.5, 0.5], ["O", "24e", 0.2639, 0, 0]], "relaxed_in": "r²SCAN", "starting_structure": "a calculated one from the Alexandria database"}, "values": {"electron_mass_mₑ": "over 50", "electron_density_of_states_mass_mₑ": "over 50", "conduction_bottom_at": "Γ", "distance_to_the_next_conduction_band_eV": 0.7, "hole_mass_mₑ": 1.8, "hole_density_of_states_mass_mₑ": 11, "effective_density_of_valence_states_at_300_K_per_cm3": 9.6e+20, "valence_top_at": "L", "distance_to_the_next_valence_band_eV": 0.0}, "ground_state": {"method": "r²SCAN", "program": "dft", "energy_above_hull_meV_per_atom": 46, "magnetic_order": "none"}, "notes_on_the_results": {"notes": ["The conduction band comes within 0.02 eV of its bottom at L too.", "Electrons, whose edge lies at Γ: 2400 mₑ in all directions. Their band comes within 0.02 eV of that edge at L, where the gap counts as direct. Their density-of-states mass, with all bands and valleys, is 51 mₑ. At the edge's own wavevector, the next band lies 1.05 eV higher. Among the states within 0.1 eV of the edge, that vertical distance falls to about 0.70 eV.", "Two bands meet at the valence top, to within 5 meV.", "With spin–orbit coupling the conduction bottom is at X, so the electrons' masses may differ from these.", "The gap of these bands, 1.14 eV, is well under HSE06's with spin–orbit coupling, 2.30, so their edges may be other states than the real ones, or have other shapes."], "on_the_method": {"known_error": "We have no test on bands as narrow as its electrons', whose masses depend strongly on the functional, and whose real carriers often hop as small polarons."}}, "run_times": {"this_property": ["r²SCAN single point with band energies, 3 runs (10 atoms, 4×4×4 k-mesh): from 8 s (bands at 20 k-points) to 17 s (bands at 119 k-points) on 4 vCPUs (Intel Xeon), summing to 36 s.", "r²SCAN single point with band energies, 3 runs (10 atoms, 4×4×4 k-mesh): from 9 s to 13 s (both of those: bands at 320 k-points) on 16 vCPUs (Intel Xeon), summing to 35 s.", "BoltzTraP2, band interpolation and Boltzmann transport (10 atoms, 4 bands, 393 irreducible k-points): 13 s on 4 vCPUs (AMD EPYC).", "Together these used 13 vCPU-minutes."]}}